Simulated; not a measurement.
{"formula": "CsPdH", "space_group": "Cmcm", "property": "band gap under pressure", "method": {"name": "r²SCAN+rVV10, from cells of slightly less and more volume with the shape and atoms relaxed, at 0 K", "program": "dft", "known_error": "In our tests of r²SCAN on nine mostly stiff crystals without moments, the gap's dE/d ln V was on average 1.0 eV from the measured one and its dE/dP 7 meV per GPa, though a soft crystal's error per GPa can be many times that."}, "notes": ["The remaining notes are on the crystal's structure and ground state.", "The gap in r²SCAN+rVV10 is typically 20 to 30% too narrow, by our tests."], "structure": {"cell": {"a": 6.077, "b": 9.229, "c": 5.451}, "sites": [["Cs", "4c", 0, 0.331, 0.25], ["Pd", "4a", 0, 0, 0], ["H", "4c", 0, 0.8838, 0.25]], "relaxed_in": "r²SCAN+rVV10", "starting_structure": "a calculated one from the Alexandria database"}, "values": {"gap_slope_with_pressure_meV_per_GPa": 103, "gap_slope_with_log_volume_eV": -2.0, "least_direct_gap_slope_with_log_volume_eV": -2.0, "hydrostatic_bulk_modulus_GPa": 19.4}, "ground_state": {"method": "r²SCAN+rVV10", "program": "dft", "energy_above_hull_meV_per_atom": 0, "band_gap_eV": 1.39, "magnetic_order": "none"}, "notes_on_the_results": {"notes": ["With 2% less and more volume (steps of 0.02 in ln V), and the shape and atoms relaxed, the pressure changes by +0.41 and −0.37 GPa, which is a bulk modulus of 19.4 GPa. Each 1% of volume changes a by 0.21%, b by 0.61% and c by 0.18%.", "The r²SCAN+rVV10 gap changes by +41 meV when squeezed and by −39 meV when stretched, so dE/d ln V is −2.00 eV and dE/dP is 102.9 meV per GPa.", "The gap stays direct, so the least direct gap has nearly the same slope."]}, "run_times": {"this_property": ["r²SCAN+rVV10 relaxation in a fixed cell, 8 runs (6 atoms, 240 k-points): from 5 s (1 step) to 9 s (2 steps) on 16 vCPUs (Intel Xeon), summing to 57 s.", "r²SCAN+rVV10 single point with band energies, 3 runs (6 atoms, 72 k-points): from 7 s (bands at 33 k-points) to 8 s (bands at 51 k-points) on 4 vCPUs (Intel Xeon), summing to 22 s.", "Together these used 17 vCPU-minutes."]}}